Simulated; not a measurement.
{"step": "Si–H + HCl → Si–Cl + H₂", "site": "a dangling bond on Si, backed by three O", "place": "3.6 Å into the amorphous SiO₂ from interface 2, strained Si₀.₇₅Ge₀.₂₅(001) under SiO₂", "stack": "SiO₂ on strained Si₀.₇₅Ge₀.₂₅(001)", "series": ["a molecule that takes the H off one passivated site (at H113, a dangling bond on Si, backed by three O) in a stack of SiO₂ on strained Si₀.₇₅Ge₀.₂₅(001), by the molecule", "the step X–H + HCl → X–Cl + H₂ (X is the site's own atom), at the dangling bonds in a stack of SiO₂ on strained Si₀.₇₅Ge₀.₂₅(001)", "X–H + HCl → X–Cl + H₂ (X is the site's own atom), at the dangling bond that H113 leaves in a stack of SiO₂ on Si(001) (model 3), and in stacks of the same bonding, by the channel's share of Ge"], "model": "The clean cell has 208 atoms and is 10.9 × 10.9 Å in the plane. It repeats 18 Å of Si₀.₇₅Ge₀.₂₅ and 12 Å of amorphous SiO₂, with no vacuum. In the plane the Si₀.₇₅Ge₀.₂₅ has r²SCAN's lattice constant of Si (a = 5.444 Å). The alloy is ordered, but its atoms that bond to the film's anions are all Si, and so are those that bear H. Its band edges are those of a 16-atom cell of another order, which in r²SCAN lay within 0.06 eV (about 10% of the gap) of the mean of six random 64-atom ones. The film is one small, fully bonded network of about 2.2 g/cm³, which stands in for the glass. The channel's atoms with one, two and three bonds to O number 2, 5 and 2 at interface 1, and 2, 5 and 0 at interface 2. The cell has the bonds of a model of SiO₂ on Si(001). That is one of 48 networks that were annealed by switching bonds under a model of springs, with six H atoms on chosen sorts of site. The learned potential PET-MAD relaxed the lowest, and r²SCAN chose among eight for a low energy, a clean gap, a small field in the channel and a usual density. The cell was aged until 47 anneals and pushes with PET-MAD proposed nothing that r²SCAN put 0.01 eV lower. r²SCAN then relaxed its atoms and its period. A real interface has many local structures, and this is only one. The disorder of so small a cell leaves a built-in field of about 0.5 V/nm in the film, in HSE06, which shifts its levels with depth. The alloy's order has two planes of pure Si and two of half Ge in turn, which a trend with depth will follow. The three planes beside interface 2 have no Ge.", "method": "Plane-wave PAW DFT in our DFT code, with waves that fade out about a cutoff of 510 eV and end at 561, the one k-point (¼, ¼, ¼) and 0.01 eV of Gaussian smearing. A model of springs sketched routes for this step, with its possible partners and the sides from which they meet. A learned potential followed those, and proposed 2 routes. The meta-GGA r²SCAN took a single point at each one's top, and relaxed the ends of each, with all atoms free in a fixed lattice. It ran a climbing-image nudged elastic band of five inner images on 1 of them. The screened hybrid HSE06 then relaxed that route's ends and band again. The values in the double range-separated hybrid HISS are single points on HSE06's structures. The values in r²SCAN+rVV10 and the GGA RPBE are single points on r²SCAN's structures. The periodic images of each stage's fitted dipole are removed by this study's own model of layered dielectrics. Every functional's start, top and end were solved with a search for lower electronic states. This is one step at one site of one model, and another mechanism can be lower. The energies have no vibrations, tunnelling or temperature.", "known_errors": "Against 10 measured activation energies of H₂'s reaction with dangling bonds and of the H's loss, with zero-point terms, HSE06 was 0.35 eV off on average (16% of their size). That missed our marks, but beat predicting no change between like cases. The others' mean misses were: HISS 0.36 eV (17%), r²SCAN 0.39 eV (18%). At the Si and Ge of a channel, its barriers counted from H₂ in the gas were on average 0.33 eV too low (21%), and its energies to free an H atom 0.48 eV too high (18%). Some of the measured barriers count from H₂ dissolved in the oxide, which could move that first error by 0.1 eV (6%) either way. Those are all in Si, SiGe, SiC or SiO₂, and no other material's, passivant's or step's energy was checked. In 162 cases drawn at random, a wider search from another seed found a top over 0.1 eV lower in r²SCAN for 11, by up to 1.05 eV (65% of its barrier). In 124 cases, VASP's r²SCAN barrier on the same structures differed by 0.01 eV on average (0.9%). A site alone was relaxed once from the clean stack's structure, with no search for lower forms. ", "conventions": "The reaction energy is the end's less the start's. Each is this route's own local minimum, with the reactants or the products side by side, and their lowest form can lie well under it. Atoms keep their numbers in the clean stack, but for added ones and the site's own H, which follow those, and z runs across the layers. Each near atom is given in one periodic image, so a bond may cross the cell's edge. An IAO charge is an atom's charge in our DFT code's intrinsic atomic orbitals.", "bonds_in_HSE06": {"broken": ["Si112–H209", "Cl210–H211"], "formed": ["Si112–Cl210", "H209–H211"]}, "barrier_eV": {"HSE06": 1.66, "HISS": 1.85, "r²SCAN": 1.57, "r²SCAN+rVV10": 1.56, "RPBE": 1.46}, "reverse_barrier_eV": {"HSE06": 2.06, "HISS": 2.25, "r²SCAN": 2.07, "r²SCAN+rVV10": 2.08, "RPBE": 1.86}, "reaction_energy_eV": {"HSE06": -0.39, "HISS": -0.4, "r²SCAN": -0.5, "r²SCAN+rVV10": -0.52, "RPBE": -0.4}, "eV over the neutral passivated site alone and HCl in the gas": {"start": {"HSE06": 0.11, "HISS": 0.06, "r²SCAN": -0.07, "r²SCAN+rVV10": -0.33, "RPBE": 0.48}, "top": {"HSE06": 1.78, "HISS": 1.91, "r²SCAN": 1.49, "r²SCAN+rVV10": 1.23, "RPBE": 1.94}, "end": {"HSE06": -0.28, "HISS": -0.34, "r²SCAN": -0.58, "r²SCAN+rVV10": -0.85, "RPBE": 0.08}}, "eV over the neutral passivated site alone and H₂ in the gas": {"start": {"HSE06": 0.78, "HISS": 0.74, "r²SCAN": 0.79, "r²SCAN+rVV10": 0.71, "RPBE": 1.04}, "top": {"HSE06": 2.44, "HISS": 2.59, "r²SCAN": 2.36, "r²SCAN+rVV10": 2.27, "RPBE": 2.5}, "end": {"HSE06": 0.39, "HISS": 0.34, "r²SCAN": 0.29, "r²SCAN+rVV10": 0.19, "RPBE": 0.64}}, "reaction_energy_between_the_separated_parts_eV": {"HSE06": -0.67, "HISS": -0.68, "r²SCAN": -0.87, "r²SCAN+rVV10": -1.04, "RPBE": -0.56}, "agreement_of_the_functionals": {"spread_of_the_barrier": "0.39 eV, or 23% of HSE06's barrier", "all_give_the_reaction_energy_one_sign": true}, "paths": {"HSE06": {"distance_along_it_angstrom": [0.0, 2.22, 2.71, 3.89, 6.15, 7.68, 9.16], "uncorrected_energy_eV": [0.0, 0.13, 0.15, 0.19, 1.66, -0.16, -0.39], "lengths_angstrom": {"Si112–H209": [1.46, 1.46, 1.46, 1.46, 1.64, 2.45, 2.86], "Si112–Cl210": [3.62, 3.6, 3.62, 3.63, 2.6, 2.05, 2.03], "H209–H211": [3.22, 2.68, 2.73, 2.02, 0.97, 0.74, 0.74], "Cl210–H211": [1.3, 1.28, 1.28, 1.28, 1.57, 2.37, 2.82]}}, "r²SCAN": {"distance_along_it_angstrom": [0.0, 1.6, 2.88, 4.08, 5.43, 7.36, 10.04], "uncorrected_energy_eV": [0.0, 0.17, 0.14, 0.13, 0.23, 1.57, -0.5], "lengths_angstrom": {"Si112–H209": [1.46, 1.46, 1.46, 1.46, 1.47, 1.64, 2.88], "Si112–Cl210": [3.65, 3.68, 3.62, 3.62, 3.67, 2.63, 2.04], "H209–H211": [3.27, 2.25, 2.44, 2.58, 1.62, 0.96, 0.74], "Cl210–H211": [1.31, 1.28, 1.28, 1.28, 1.29, 1.59, 2.83]}}}, "hydrogen's_vibrations_in_r²SCAN": {"moving_atoms_with_all_others_held": ["H209", "H211"], "harmonic_modes_per_cm": {"start": [488, 576, 821, 866, 2317, 2500], "top": ["582i", 639, 1019, 1098, 1575, 2008], "end": [273, 352, 373, 468, 603, 4465]}, "zero_point_energy_to_add_eV": {"barrier": {"H": -0.076, "D": -0.054}, "reverse_barrier": {"H": -0.012, "D": -0.009}, "reaction_energy": {"H": -0.064, "D": -0.045}}}, "rates": {"about": "Estimates as (kT/h) exp(−barrier/kT), with any zero-point term above, and with no entropy or tunnelling. They are for atoms that already lie as at that end, so the supply of a reactant isn't in them. A barrier under 0.15 eV has none, nor has a path with no top between its ends, or an end that is held or that lies over a dip. The isotope ratio is from the harmonic partition functions of the modes above. An error of 0.1 eV is a factor of 18 at 125 °C, and of 6 at 400 °C.", "forward at 125 °C": {"log10_per_second": {"HSE06": -7.1, "HISS": -9.5, "r²SCAN": -6.0, "r²SCAN+rVV10": -5.9, "RPBE": -4.6}, "spread_in_decades": 4.9, "rate_over_that_with_D_for_every_moving_H": 2.3}, "forward at 400 °C": {"log10_per_second": {"HSE06": 1.3, "HISS": -0.1, "r²SCAN": 2.0, "r²SCAN+rVV10": 2.0, "RPBE": 2.8}, "spread_in_decades": 2.9, "rate_over_that_with_D_for_every_moving_H": 1.9}, "reverse at 125 °C": {"log10_per_second": {"HSE06": -13.0, "HISS": -15.4, "r²SCAN": -13.1, "r²SCAN+rVV10": -13.3, "RPBE": -10.5}, "spread_in_decades": 4.9, "rate_over_that_with_D_for_every_moving_H": 2.1}, "reverse at 400 °C": {"log10_per_second": {"HSE06": -2.2, "HISS": -3.6, "r²SCAN": -2.3, "r²SCAN+rVV10": -2.3, "RPBE": -0.7}, "spread_in_decades": 2.9, "rate_over_that_with_D_for_every_moving_H": 2.1}}, "electrons_in_HSE06": {"gap of Si₀.₇₅Ge₀.₂₅, eV": 0.91, "start": {"iao_charges": {"H209": -0.17, "Cl210": -0.27, "H211": 0.24, "Si112": 1.58}, "localised orbitals over the valence edge of Si₀.₇₅Ge₀.₂₅": [{"eV": -3.31, "spin": "both", "filling": 1.0, "largest_shares": {"Cl210": 0.66}}, {"eV": -3.18, "spin": "both", "filling": 1.0, "largest_shares": {"Cl210": 0.53, "H209": 0.09}}]}, "top": {"iao_charges": {"H209": -0.11, "Cl210": -0.4, "H211": 0.18, "Si112": 1.68}, "localised orbitals over the valence edge of Si₀.₇₅Ge₀.₂₅": [{"eV": -3.02, "spin": "both", "filling": 1.0, "largest_shares": {"Cl210": 0.2, "H209": 0.11, "H211": 0.04, "O151": 0.03}}]}, "end": {"iao_charges": {"H209": -0.01, "Cl210": -0.31, "H211": 0.01, "Si112": 1.68}}}, "ends_in_HSE06": {"start": [{"atom": "H209", "bonds_angstrom": {"Si112": 1.458}}, {"atom": "Cl210", "bonds_angstrom": {"H211": 1.303}}, {"atom": "H211", "bonds_angstrom": {"Cl210": 1.303}}, {"atom": "Si112", "bonds_angstrom": {"H209": 1.458, "O195": 1.617, "O199": 1.623, "O151": 1.64}, "bond_angles_degrees": [105.8, 107.4, 108.6, 109.2, 112.6, 113.4]}], "end": [{"atom": "H209", "bonds_angstrom": {"H211": 0.739}}, {"atom": "Cl210", "bonds_angstrom": {"Si112": 2.033}}, {"atom": "H211", "bonds_angstrom": {"H209": 0.739}}, {"atom": "Si112", "bonds_angstrom": {"O195": 1.605, "O199": 1.612, "O151": 1.627, "Cl210": 2.033}, "bond_angles_degrees": [106.7, 107.1, 109.7, 109.8, 109.9, 113.4]}]}, "near_atoms_in_HSE06_angstrom": {"start": {"H211": [-0.81, 1.24, -2.74], "H209": [-0.25, -0.32, 0.03], "Cl210": [-0.01, 0.22, -2.64], "Si112": [-0.99, -1.53, 0.37], "O199": [-2.12, -1.12, 1.45], "O151": [0.08, -2.65, 0.94], "O178": [-0.01, 2.56, 1.18], "O195": [-1.7, -2.22, -0.91], "O202": [2.22, 1.37, 1.64], "O143": [2.27, -2.13, -0.38], "Si130": [1.4, -3.32, 0.31], "Si133": [1.42, 2.75, 1.89], "O161": [1.96, -0.78, 3.18], "Si120": [3.0, 0.16, 2.37], "Si129": [-3.04, -0.23, 2.44], "H115": [-1.22, 3.34, -2.32], "O154": [-2.2, 0.25, 3.73], "Si121": [-2.46, -2.84, -2.16], "H111": [-0.78, 2.28, 3.6], "O145": [-2.47, -1.79, -3.38], "O114": [-1.57, 2.83, -3.06], "O158": [2.12, 2.48, -3.45], "O205": [0.21, -2.61, 4.05], "O187": [1.24, 3.07, 3.46], "Si4": [1.33, -1.48, 4.52], "Si1": [-1.33, 1.35, 4.58], "O206": [1.81, -1.69, -4.64], "O172": [1.53, 0.78, -5.5], "Si124": [-1.34, 3.34, -4.59], "Si10": [0.21, 0.12, 5.85], "O157": [0.12, 2.94, -5.14], "O192": [-2.46, -0.15, -5.4], "O177": [-2.46, 2.57, -5.44]}, "top, those over 0.1 Å from the start": {"H211": [0.0, 0.0, 0.0], "H209": [-0.04, -0.33, 0.91], "Cl210": [-0.24, 0.12, -1.54], "O199": [-2.19, -1.01, 1.29], "O195": [-1.73, -2.31, -0.87], "H115": [-1.21, 3.11, -2.35], "O154": [-2.1, 0.27, 3.63], "O145": [-2.37, -1.78, -3.38], "O114": [-1.73, 2.82, -3.1], "O172": [1.5, 0.74, -5.38]}, "end, those over 0.1 Å from the start": {"H211": [-0.09, 0.44, 1.91], "H209": [0.04, -0.13, 2.37], "Cl210": [-0.36, -0.07, -0.85], "Si112": [-1.14, -1.61, 0.22], "O199": [-2.15, -1.05, 1.34], "O151": [0.07, -2.52, 0.83], "O195": [-1.94, -2.53, -0.83], "O161": [2.1, -0.78, 3.23], "H115": [-1.2, 3.2, -2.35], "Si121": [-2.55, -2.96, -2.25], "O145": [-2.35, -1.82, -3.36], "O206": [1.8, -1.79, -4.61], "O172": [1.51, 0.69, -5.37]}}, "run_times": ["r²SCAN relaxation in our DFT code (208 atoms): 37 s on 16 vCPUs (AMD EPYC).", "r²SCAN single point with a search for lower states in our DFT code, 5 runs (208 to 210 atoms): 76 to 403 s each on 16 vCPUs (AMD EPYC, Intel Xeon).", "sketches of the reaction's routes from a model of springs: 4 s on 2 vCPUs (AMD EPYC).", "searches for saddles and their ends with a learned potential, and not DFT (210 atoms): 149 s on one shared H100.", "r²SCAN single point in our DFT code, 2 runs (210 atoms): 47 to 111 s each on 16 vCPUs (Intel Xeon).", "r²SCAN relaxation of a reaction's end in our DFT code, 5 runs (208 to 210 atoms): 58 to 118 s each on 16 vCPUs (AMD EPYC, Intel Xeon).", "r²SCAN elastic band in our DFT code (210 atoms): 2,759 s on 16 vCPUs (Intel Xeon).", "HSE06 relaxation in our DFT code (208 atoms): 221 s on 16 vCPUs (AMD EPYC).", "HSE06 single point with a search for lower states in our DFT code, 5 runs (208 to 210 atoms): 30 to 34 s each on one H100.", "HSE06 relaxation of a reaction's end in our DFT code, 3 runs (208 to 210 atoms): 240 to 1,066 s each on 16 vCPUs (AMD EPYC, Intel Xeon).", "HSE06 elastic band in our DFT code (210 atoms): 4,155 s on 32 vCPUs (AMD EPYC 9755).", "HISS single point with a search for lower states in our DFT code, 4 runs (208 to 210 atoms): 45 to 46 s each on one H100.", "HISS single point with a search for lower states in our DFT code (208 atoms): 58 s on one H200.", "RPBE single point with a search for lower states in our DFT code, 5 runs (208 to 210 atoms): 51 to 411 s each on 16 vCPUs (AMD EPYC, Intel Xeon).", "r²SCAN+rVV10 single point with a search for lower states in our DFT code, 5 runs (208 to 210 atoms): 75 to 236 s each on 16 vCPUs (AMD EPYC, Intel Xeon).", "r²SCAN displacements of hydrogen in our DFT code, 3 runs (210 atoms): 355 to 1,312 s each on 16 vCPUs (Intel Xeon)."]}